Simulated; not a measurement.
{"formula": "TiSi2", "space_group": "Fddd", "property": "dilute substitutional solute", "of": {"solute": "P"}, "method": {"name": "r²SCAN supercell, relaxed in a fixed cell and corrected for its strain", "program": "dft", "known_error": "In pure non-magnetic metals, plain r²SCAN missed 22 measured heats of solution by 0.13 eV on average and up to 0.5, 32 changes of volume by 0.6 Å³ and up to 3.8, with transition metals' the worst, and 18 bindings with a vacancy by 0.07 eV and up to 0.2, and all three heats at saturation were 0.3 to 0.7 eV too high; no compound was checked."}, "notes": ["One atom of P took the place of one of Si or Ti in a supercell of 48 atoms that repeats every 9.5 Å, and the atoms were relaxed in the fixed cell. Each of two unlike sites was calculated.", "No site between the atoms was calculated. Each relaxation kept its starting symmetry, so a lower form with less would have been missed. Zero-point motion and the entropy of vibrations are left out.", "The remaining notes are on the crystal's structure and ground state.", "A real form can lie above another if it is made at high pressure or temperature. DFT can also misrank two forms, as r²SCAN puts rutile above anatase, and hcp Co above bcc."], "values": {"replaces": "Si", "heat_of_solution_from_its_element_eV": -0.51, "chemical_potential_of_the_replaced_atom_for_that_heat_from_its_element_eV": 0.0, "heat_of_solution_at_saturation_eV": 0.52, "change_of_volume_Å3_per_solute_atom": -1.6}, "structure": {"origin_choice": 2, "cell": {"a": 4.777, "b": 8.229, "c": 8.523}, "sites": [["Ti", "8a", 0.125, 0.125, 0.125], ["Si", "16f", 0.125, 0.4624, 0.125]], "relaxed_in": "r²SCAN", "starting_structure": "a measured one from the Crystallography Open Database"}, "ground_state": {"method": "r²SCAN", "program": "dft", "energy_above_hull_meV_per_atom": 23, "magnetic_order": "none"}, "notes_on_the_results": {"notes": ["Its heat of solution on Si is −0.51 eV, counted from black P (space group Cmce; measured enthalpies start from red P or else from white P, which lies higher), so dissolving it gives off heat. That is for the growth of the host that favours the solute most, with a chemical potential, counted from the element at 0 K, of 0.00 eV for Si, in equilibrium with solid TiSi from the Materials Project. It would be 3.64 eV on Ti, in the growth that favours each. At saturation the heat on Si is 0.52 eV, with chemical potentials, counted from the elements at 0 K, of −1.04 eV for P and 0.00 eV for Si, in equilibrium with elemental Si and solid TiP from the Materials Project. The higher that is, the less dissolves.", "Relaxing moves the nearest atoms: 5 Si by 0.04 Å outwards on average; 5 Ti by 0.04 Å inwards on average. By the cell's stress and the host's bulk modulus, each atom of P would shrink the crystal by 1.6 Å³, or 12% of a mean atom's volume. No moment was put on the solute.", "The remaining notes are on the crystal's structure and ground state.", "The crystal lies 23 meV per atom above another structure of this formula, one from the Materials Project in space group Cmcm."]}, "run_times": {"this_property": ["Choice of a supercell: 3 s on 16 vCPUs (Intel Xeon).", "r²SCAN single point, 3 runs (6 atoms, 12×12×12 k-mesh): 8 to 13 s each on 4 vCPUs, summing to 33 s.", "r²SCAN single point, 4 runs (48 atoms): from 31 s (3×3×3 k-mesh, spin-polarised) to 92 s (6×6×6 k-mesh) on 16 vCPUs (AMD EPYC), summing to 3.6 min.", "r²SCAN relaxation in a fixed cell, 4 runs (48 atoms, 3×3×3 k-mesh): from 15 s (4 steps) to 28 s (5 steps) on 16 vCPUs (AMD EPYC), summing to 92 s.", "Together these used 86 vCPU-minutes.", "Its runs, timed or not, include those on the perfect crystal, but not any shared ones behind its elements' energies and its competing phases."]}}